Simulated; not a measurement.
{"formula": "K2V2O5", "space_group": "C2/m", "property": "band gap", "method": {"name": "HSE06, without phonons or spin–orbit coupling", "program": "dft", "known_error": "In our tests on seven magnetic oxides of Ti or V, HSE06's gap was 0.9 to 2.2 eV wider than the measured one."}, "notes": ["Whether the gap is direct is judged in the zone of the magnetic cell, which is twice as large as the crystal's primitive cell and folds its bands.", "Excitations within a partly filled d shell can absorb light far below this gap.", "The remaining notes are on the crystal's structure and ground state.", "r²SCAN+U can choose the wrong magnetic order, or give one to a crystal that really has none.", "A U can give moments to a compound with one d electron that really has none, as it does the metal SrVO₃, and VO₂, whose ions really pair."], "values": {"band_gap_eV": 3.25, "gap_type": "indirect", "least_direct_gap_eV": 3.38, "sizes_of_the_largest_moments_within_atomic_spheres_μB": {"V": 0.7}}, "structure": {"cell": {"a": 10.847, "b": 3.848, "c": 6.537, "beta": 101.34}, "sites": [["K", "4i", 0.4078, 0, 0.6686], ["V", "4i", 0.1497, 0, 0.8978], ["O", "2a", 0, 0, 0], ["O", "4i", 0.1321, 0, 0.6396], ["O", "4i", 0.3228, 0, 0.0335]], "relaxed_in": "r²SCAN+U (U = 1 eV on V)", "starting_structure": "a calculated one from the Alexandria database"}, "ground_state": {"method": "r²SCAN+U", "program": "dft", "energy_above_hull_meV_per_atom": 18, "band_gap_eV": 1.73, "magnetic_order": "antiferromagnetic"}, "run_times": {"this_property": ["HSE06 single point with band energies (18 atoms, 30 k-points, bands at 9 k-points, spin-polarised): 38 s on 16 vCPUs (Intel Xeon)."]}}